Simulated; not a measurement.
{"formula": "MgSb2", "space_group": "Immm", "property": "Bader charges", "method": {"name": "r²SCAN+rVV10, with Bader's analysis of the density", "program": "our DFT code", "known_error": "In our tests on over 100 crystals, our DFT code's and VASP's mean charges of an element differed by 0.01 e in the median, and by about 0.3 e at most, in perchlorates, where our DFT code's match a calculation with all the electrons."}, "notes": ["Sites are numbered by element in the order of the structure's list, and are given only where an element's atoms differ by 0.05 e or more.", "A Bader charge is not an oxidation state: in a salt it's usually smaller, and in an alloy it also counts how the atoms share the space.", "Our own script averages the atoms' charges, and gives any maximum of the density on a bond between two like atoms of a non-metal or metalloid to those atoms.", "Electrons between the atoms, as in an electride, count as an atom's unless the density has a maximum there.", "The values leave out spin–orbit coupling."], "caution": "The crystal's structure or ground state is in some doubt; see the notes after the results.", "values": {"mean_charges_e": {"Mg": 1.53, "Sb": -0.77}, "charges_of_unlike_sites_e": {"Sb1": -0.14, "Sb2": -0.86, "Sb3": -1.03}, "mean_basin_volumes_Å3": {"Mg": 7.7, "Sb": 34.9}}, "structure": {"cell": {"a": 5.345, "b": 5.959, "c": 9.741}, "sites": [["Mg", "4i", 0, 0, 0.3291], ["Sb", "2a", 0, 0, 0], ["Sb", "2d", 0.5, 0, 0.5], ["Sb", "4j", 0.5, 0, 0.1701]], "relaxed_in": "r²SCAN+rVV10", "starting_structure": "a calculated one from the Alexandria database"}, "ground_state": {"method": "r²SCAN+rVV10", "program": "our DFT code", "energy_above_hull_meV_per_atom": 140, "magnetic_order": "none"}, "notes_on_the_results": {"notes": ["The remaining notes are on the crystal's structure and ground state.", "The crystal's relaxation began in space group C2/m with 6 atoms in the primitive cell, and ended within 0.03 Å of the higher symmetry of space group Immm.", "Another structure of this formula, one built by analogy with a form of BaSb₂, in space group P2_1/m, lies 14 meV per atom below the crystal."]}, "run_times": {"this_property": ["Our DFT code, r²SCAN+rVV10 single point with Bader charges (6 atoms, 576 k-points): 31 s on 4 vCPUs (AMD EPYC)."]}}